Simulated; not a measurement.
{"formula": "KBaPSe4", "space_group": "Pnma", "property": "dielectric response", "method": {"name": "r²SCAN perturbation theory for the field, and r²SCAN+rVV10 finite displacements for the vibrations, at 0 K", "program": "dft", "known_error": "In our tests against measurements, in r²SCAN, electronic permittivities of main-group and closed-shell compounds were typically 4% too high (65 crystals), and static ones under 20 were 4% off (85, mostly measured at room temperature)."}, "notes": ["In our tests on crystals that have gaps under 1.5 eV and no Pb or Bi, the electronic permittivity was up to 40% off.", "The indices and the reflectance, at normal incidence, hold well below the gap and above the vibrations, and the polarisability is by Clausius and Mossotti's relation. A single permittivity is a mean over directions, and the single index and the reflectance follow from the mean electronic permittivity. The principal indices are listed lowest first, and the birefringence is their spread.", "Tensors have x along a and y in the plane of a and b, and a Born tensor is that of the atom at its site's listed position, with a row for each direction of the field. An element's sites are numbered in the structure's order.", "The listed frequencies are harmonic, at Γ and transverse, with each degenerate set given once. Stability away from Γ wasn't calculated.", "The remaining notes are on the crystal's structure and ground state.", "The gap in r²SCAN+rVV10 is typically 20 to 30% too narrow, by our tests."], "caution": "Some of these results are doubtful; see the notes after them.", "values": {"static_permittivity": 9.41, "electronic_permittivity": 4.54, "ionic_permittivity": 4.87, "refractive_index": 2.13, "principal_refractive_indices": [2.072, 2.098, 2.221], "birefringence": 0.149, "reflectance_below_the_gap": 0.131, "electronic_polarisability_Å3_per_formula_unit": 28.0, "static_permittivity_tensor": [[8.14, 0, 0], [0, 12.4, 0], [0, 0, 7.71]], "electronic_permittivity_tensor": [[4.29, 0, 0], [0, 4.93, 0], [0, 0, 4.4]], "born_charges_e": [{"site": "K", "mean": 1.28, "tensor": [[1.21, 0, -0.27], [0, 1.25, 0], [-0.23, 0, 1.37]]}, {"site": "Ba", "mean": 2.5, "tensor": [[2.59, 0, 0.45], [0, 2.47, 0], [0.3, 0, 2.42]]}, {"site": "P", "mean": 2.07, "tensor": [[1.86, 0, 0.01], [0, 2.36, 0], [0.13, 0, 1.99]]}, {"site": "Se1", "mean": -1.53, "tensor": [[-1.51, 0, -0.41], [0, -1.3, 0], [-0.62, 0, -1.79]]}, {"site": "Se2", "mean": -1.41, "tensor": [[-1.58, 0, 0.16], [0, -0.95, 0], [0.23, 0, -1.71]]}, {"site": "Se3", "mean": -1.45, "tensor": [[-1.29, 0.43, -0.18], [0.7, -1.92, -0.23], [-0.26, -0.23, -1.15]]}], "infrared_active_frequencies_cm-1": [19, 48, 49, 52, 65, 70, 71, 77, 80, 91, 93, 98, 100, 104, 113, 114, 122, 131, 134, 147, 150, 154, 168, 173, 238, 239, 436, 436, 439, 446, 450], "permittivity_that_each_adds": [0.36, 1.23, 0.03, 0.15, 0.01, 0.03, 0.07, 0.34, 0.02, 0.71, 0.0, 0.71, 0.54, 0.0, 0.01, 0.22, 0.03, 0.08, 0.0, 0.01, 0.0, 0.01, 0.03, 0.02, 0.0, 0.0, 0.0, 0.11, 0.0, 0.07, 0.06], "other_optical_frequencies_cm-1": [23, 24, 27, 29, 30, 43, 45, 49, 53, 56, 63, 63, 65, 67, 69, 70, 75, 76, 78, 84, 90, 92, 92, 93, 94, 98, 100, 105, 114, 115, 115, 124, 135, 140, 144, 145, 145, 150, 153, 164, 170, 237, 239, 430, 432, 434, 436, 441, 444, 458], "highest_polar_longitudinal_frequency_cm-1": 460}, "structure": {"cell": {"a": 12.119, "b": 6.987, "c": 10.219}, "sites": [["K", "4c", 0.1211, 0.25, 0.1683], ["Ba", "4c", 0.1448, 0.25, 0.6156], ["P", "4c", 0.3206, 0.25, 0.897], ["Se", "4c", 0.4202, 0.25, 0.0788], ["Se", "4c", 0.4189, 0.25, 0.7154], ["Se", "8d", 0.2142, 0.5043, 0.893]], "relaxed_in": "r²SCAN+rVV10", "starting_structure": "a measured one from the Crystallography Open Database"}, "ground_state": {"method": "r²SCAN+rVV10", "program": "dft", "energy_above_hull_meV_per_atom": 0, "magnetic_order": "none"}, "notes_on_the_results": {"notes": ["The least direct gap is only 1.44 eV in r²SCAN+rVV10, whose gaps are usually too narrow, so the electronic permittivity and the figures that grow with it may be too large. In our tests r²SCAN's ε∞ was 7% above measurement in GaAs, but 29% in Cu₂O, whose band edge has d states.", "Of the 4.87 that the ions add to the mean permittivity, 1.23 comes from the vibration at 48 cm⁻¹ (kinetic energy 71% Se and 28% Ba), 0.71 from that at 91 cm⁻¹ (66% K and 28% Se) and 0.71 from that at 98 cm⁻¹ (55% K, 24% Ba and 20% Se). The lowest vibration that adds 0.1 or more is at 19 cm⁻¹ (99% Se), and adds 0.36. The polar vibrations' mean frequency, weighted by what each adds and taken over inverse squares, is 50 cm⁻¹.", "The lowest optical vibration's kinetic energy is 99% Se, and the highest one's 82% P and 18% Se.", "The lowest frequency is too near zero to tell whether the crystal would distort, since for such a vibration a real one under 20 cm⁻¹ can't be told from an imaginary one.", "The structure's symmetry forbids piezoelectricity."]}, "run_times": {"this_property": ["r²SCAN+rVV10 finite-difference Γ-point phonons with their ground state (28 atoms, 45 k-points): 25 s on one H100 GPU.", "r²SCAN+rVV10 finite-difference Γ-point phonons with their ground state (28 atoms, 96 k-points): 27 min on 16 vCPUs (AMD EPYC).", "r²SCAN DFPT permittivity and Born charges with their ground state (28 atoms, 45 k-points, 96-point k-mesh for the density and further k-points of its own for the field's response): 9.7 min on 16 vCPUs (AMD EPYC).", "Together these used 9.7 vCPU-hours and 25 s of an H100."]}}